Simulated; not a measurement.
{"property": "core-level binding energies and their shifts (XPS)", "surface": "bare NiAl(110)", "species": "PH3 (phosphine), adsorbed whole. Its P is bonded to 1 Ni of the surface.", "structure_from": "r²SCAN+rVV10 in our DFT code relaxed it, after a search with a learned potential. It's the lowest structure found in which the adsorbate stays whole, and its reactions, which may lead lower, weren't searched for. In that functional it lies at -1.10 eV from the clean slab and the free adsorbate.", "series": ["Core levels after adsorption of the hydrides of Si, P, S and Cl on bare NiAl(110), changing the element", "Core levels after adsorption of the hydrides of group 15 on bare NiAl(110), changing the element", "Core levels after adsorption of the compounds MH3 on bare NiAl(110), changing the central atom M", "Core levels after adsorption of PH3 on bare silicides and aluminides, changing the compound"], "slab": "The slab was cut from the bulk crystal, with 4 atomic layers. The lowest 2 are held at the bulk's places. Here its cell has 32 Ni, 32 Al, P and 3 H in all, on 0.92 nm², which makes 1.08 of the added species per nm².", "definition": "A binding energy is the energy that takes one electron out of that atom's core shell, with the other electrons relaxed and the nuclei held, as in the main line of an X-ray photoelectron spectrum (XPS). It counts from the Fermi level. For a shift from a gas, the clean face's work function is added. A shift is this line less the other, so that a positive one is a higher binding energy. Its initial-state part is the change in the depth of the shell's Kohn–Sham level without a hole, and its final-state part is the rest, which is negative where the hole is better screened. Satellites, multiplets and vibrations are left out.", "method": "Plane-wave PAW DFT in VASP 6.6.1, in r²SCAN, RPBE and PBEsol, all on that one structure, with a cutoff of 450 eV, real-space projectors, Gaussian smearing of 0.15 eV, a Γ-centred 3×3 mesh, and the Coulomb kernel cut off across the vacuum. The PAW files are Ni, Al_GW, P_GW and H. Each energy is the difference of two self-consistent total energies, with and without the hole (ΔSCF). The hole is spherical and has no spin, and the rest of the core is frozen. The runs have no spin. The electron goes to the Fermi level. Our own classical correction, for a charge and its mirror image with the calculated dipole, takes out the repulsion of the hole's periodic images. Charges are Bader's, from critic2, and count the hole's own. They're only a rough guide to a shift, since a hole makes its atom's basin swell, and the border between two atoms of one element moves easily. So a species' gain of Bader electrons overstates what the hole draws from the slab, most of all where its atom is bonded to the surface. A bond here is a distance within about 0.4 Å of the sum of two covalent radii.", "scale": "The calculation gives only differences, so each functional is made to match one measured line of each element, which no shift depends on: P 2p3/2 at 137.04 eV in PH3 gas (our estimate from the 136.87 eV of Perry et al., 1974, on a later calibration); Ni 2p3/2 at 852.8 eV from the Fermi level in NiAl (as given by Hsu et al., 1988); Al 2p3/2 at 72.7 eV from the Fermi level in aluminium (as given by Preobrajenski et al., 2021).", "known_errors": "Our lab check was on faces of metals, clean and with atoms or small molecules. r²SCAN missed 19 measured shifts of the substrate's own top atoms by 0.07 eV on average, or 20% of their mean size (RPBE by 0.06 eV and PBEsol by 0.06 eV), and by 0.1 at most, and had the right sign in 15 of the 15 of 0.2 eV or more. It missed 34 binding energies by 0.20 eV on average, or 0.05% (RPBE by 0.26 eV and PBEsol by 0.27 eV), and by 0.7 at most. In a change of those from one species or surface to another it missed by 0.29 eV, or 23% of the changes' mean size. That met our own marks. It had no case like this one, with such a species on this sort of substrate, so these values' errors may be larger. The scale of Al is set in a metallic crystal, and carries over to other materials less well. On such scales r²SCAN's binding energies of gases were off from measurements by -0.1 to +0.1 eV for Sn, -1.2 to -0.3 eV for Ti, -1.1 to -0.3 eV for Cr, +0.3 to +0.4 eV for Fe and +0.2 to +0.9 eV for Co (at most 0.3%), and no other element was tested. A distance between such a line and another element's has that error too, and shifts between like compounds should be surer. On the molecules by which we chose the PAW files, r²SCAN's shifts differed on average from those of all-electron PySCF, whose whole core relaxes, by 0.25 eV for P (7%; 6 molecules; 0.10 eV in the final-state part alone), 0.08 eV for Ni (8%; 3 molecules; 0.23 eV in the final-state part alone) and 0.15 eV for Al (6%; 6 molecules; 0.09 eV in the final-state part alone). In tests on Al, Cu or Ru, a line moved by 0.02 eV on average and 0.07 at most with the holes twice as far apart, at the same coverage (6 holes, in PBEsol); by 0.01 eV on average and 0.02 at most with a finer k-mesh (6 holes, in PBEsol); by 0.04 eV on average and 0.14 at most with a cutoff of 600 eV and exact projectors (6 holes, in r²SCAN). At the top of a tall species the holes' distance moved one by 0.11 eV. No thicker slab of a metal was tested. No shift of a surface species from a free molecule was checked against measurements, and such a one also has the error of the face's vacuum level. The lines are for this coverage, and include the field of the species in the other cells. In three PBEsol tests outside metals, a quarter of the coverage moved a line by 0.14 to 0.37 eV, or 14 to 27% of the species' change to the vacuum level. A line also depends on its structure: bonds 0.02 Å shorter moved one molecule's Hf 4f by 0.22 eV.", "substrate": {"about": "Its own lines are of a hole in a supercell of 128 atoms of the bulk crystal, at the slab's calculated lattice. The scales' crystals have lattices of their own, so even a pure metal's line can differ a little from the one that sets its scale.", "binding_energy_eV": {"Ni 2p3/2": {"r²SCAN": 852.87, "RPBE": 852.87, "PBEsol": 852.87}, "Al 2p3/2": {"r²SCAN": 72.42, "RPBE": 72.48, "PBEsol": 72.46}}, "clean_face's_work_function_eV": {"r²SCAN": 4.83, "RPBE": 4.62, "PBEsol": 4.81}, "work_function_with_the_species_in_r²SCAN_eV": 4.14}, "lines": [{"line": "P 2p3/2", "atom": "P1", "which_is": "P in PH3, bonded to 3 H, and to Ni of the surface", "atoms_like_it_with_itself": 1, "bond_lengths_ang": {"H": [1.41, 1.42, 1.42], "surface Ni": [2.15]}, "height_over_the_clean_face's_outermost_heavy_atom_ang": 2.2, "binding_energy_eV": {"r²SCAN": 130.94, "RPBE": 130.9, "PBEsol": 130.86}, "shifts": [{"from": "free PH3's P bonded to 3 H", "eV": {"r²SCAN": -1.28, "RPBE": -1.53, "PBEsol": -1.37}, "initial-state_part_in_r²SCAN_eV": 2.02, "final-state_part_in_r²SCAN_eV": -3.3}], "in_r²SCAN": {"bader_charge_without_and_with_the_hole_e": [1.54, 0.21], "species'_gain_of_bader_electrons_with_the_hole": 0.76, "correction_for_the_hole's_images_already_included_eV": -0.02}}, {"line": "Ni 2p3/2", "atom": "Ni2", "which_is": "surface Ni bonded to 6 Al and 4 Ni, and to P of the species", "atoms_like_it_with_itself": 1, "bond_lengths_ang": {"Al": [2.51, 2.52, 2.52, 2.52, 2.54, 2.54], "Ni": [2.91, 2.91, 2.92, 2.92], "species P": [2.15]}, "height_over_the_clean_face's_outermost_heavy_atom_ang": 0.0, "binding_energy_eV": {"r²SCAN": 853.25, "RPBE": 853.2, "PBEsol": 853.18}, "shifts": [{"from": "the substrate's own line", "eV": {"r²SCAN": 0.38, "RPBE": 0.33, "PBEsol": 0.31}, "initial-state_part_in_r²SCAN_eV": 0.45, "final-state_part_in_r²SCAN_eV": -0.07}], "in_r²SCAN": {"bader_charge_without_and_with_the_hole_e": [-1.36, -0.61], "correction_for_the_hole's_images_already_included_eV": 0.0}}], "agreement_of_the_functionals": {"shifts_whose_sign_they_agree_on": 2, "shifts_whose_sign_they_disagree_on": 0, "their_mean_span": "0.16 eV, or 19% of the shifts' mean size"}, "clean_face's_top_atoms'_binding_energies_in_r²SCAN_eV": ["Ni bonded to 6 Al and 4 Ni, 0.2 Å deep: 852.50", "Ni bonded to 8 Al and 6 Ni, 2.1 Å deep: 852.83"], "structure": {"about": "In Å, with z along the outward normal. The atoms with lines are numbered, and the rest of the species and the slab's nearest atoms follow.", "cell_ang": [[11.43, 0.0, 0.0], [-5.715, 8.082, 0.0], [0.0, 0.0, 20.0]], "atoms": ["P1 0.00 0.00 0.00", "Ni2 -0.04 0.00 -2.15", "H 0.60 1.07 0.70", "H -1.21 -0.03 0.73", "H 0.65 -1.04 0.70", "Al -1.50 -2.05 -2.23", "Al 1.42 2.04 -2.25", "Al -1.50 2.04 -2.23", "Al 1.43 -2.05 -2.24", "Al 1.38 0.00 -4.25", "Al -1.45 0.00 -4.25", "Ni 2.86 0.00 -2.39", "Ni -2.94 -0.01 -2.39", "Ni -0.04 -2.00 -4.28", "Ni -0.04 2.00 -4.28"]}, "run_times": ["the ground state of a slab in VASP, in PBEsol and then RPBE and then r²SCAN (68 atoms): 1,165 s on 16 vCPUs (AMD EPYC).", "a core hole of a slab in VASP, in PBEsol and then RPBE and then r²SCAN, 2 runs (68 atoms): 732 to 785 s each on 16 vCPUs (Intel Xeon)."]}